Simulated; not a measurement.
{"formula": "RbCu2VS4", "space_group": "Ama2", "property": "an insulator's quasiparticle gap, as photoemission measures it", "method": {"name": "G₀W₀, starting from the crystal as relaxed in r²SCAN", "program": "dft", "settings": {"start": "PBE"}, "as_run": ["G₀W₀ from PBE, by the DFT code, on the structure that r²SCAN relaxed in the DFT code, with the screening's full dependence on frequency and without spin–orbit coupling or phonons."], "by_quantity": ["band gap, least direct gap: G₀W₀ from PBE"], "in_general": "One step of many-body perturbation theory corrects a starting functional's band edges for screened exchange and correlation. Excitons, phonons and spin–orbit coupling, which usually lower absorption edges, are left out. Started from r²SCAN it averaged 0.1 eV above 24 simple solids' measured gaps, and started from HSE06 0.3, scattering by 0.2. Those tests extrapolated the basis, where this calculation takes the DFT code's correction for it, and their errors needn't hold where compact d or f levels form a band edge. The DFT code calculates the quasiparticle levels. Our own scripts extrapolate them in k-points, apply the DFT code's correction for the incomplete basis, interpolate the corrections onto the crystal's denser bands, and for heavy atoms may estimate spin–orbit coupling from its effect in r²SCAN.", "caveats": ["One step of GW depends on its start. From PBE it usually leaves gaps too narrow, most with shallow filled d levels, or where it more than doubles PBE's gap."]}, "notes": ["G₀W₀ from PBE, by the DFT code, on the structure that r²SCAN relaxed in the DFT code, with the screening's full dependence on frequency and without spin–orbit coupling or phonons."], "caution": "Some of these results are doubtful; see the notes after them.", "values": {"band_gap_by_G₀W₀_from_PBE_in_eV": 2.29, "least_direct_gap_by_G₀W₀_from_PBE_in_eV": 2.36, "excess_of_the_least_direct_gap_over_the_band_gap_by_G₀W₀_from_PBE_in_eV": 0.07}, "structure": {"cell": {"a": 7.404, "b": 18.397, "c": 5.391}, "sites": [["Rb", "4b", 0.25, 0.1826, 0], ["Cu", "4a", 0, 0, 0.2629], ["Cu", "4b", 0.25, 0.396, 0.2464], ["V", "4b", 0.25, 0.3934, 0.7468], ["S", "4b", 0.25, 0.2991, 0.5096], ["S", "4b", 0.25, 0.4927, 0.5137], ["S", "8c", 0.0095, 0.3942, 0.9814]], "relaxed_in": "r²SCAN", "starting_structure": "a measured one from the Crystallography Open Database"}, "notes_on_the_results": {"notes": ["Band gap by G₀W₀: 2.29 eV, indirect, from the zone-boundary point k = (0, 0.5, 0.5) to Γ. The least direct gap is 2.36 eV, at the zone-boundary point k = (0, 0.5, 0.5). Here k is in the reciprocal axes of the conventional cell.", "In PBE, G₀W₀'s two edge states lie 1.12 eV apart. With bare exact exchange in place of PBE's exchange and correlation they would lie 12.1 eV apart, so screening takes back 9.9 eV. The quasiparticles' weights Z are 0.69 at the top and 0.67 at the bottom.", "Convergence: 15 k-points, with the screening and the empty bands cut off at 100 eV, give an unconverged 2.49 eV between the final edge states. Extrapolating the mesh, from 6 and 15 points, changes that by −0.03 eV. The DFT code's own correction for the incomplete basis, taken from two further runs on that finer mesh, one without it and one with it and with the program's own choice of bands and screening cutoff, changes those states' separation by −0.18 eV. An edge lies between the mesh's points, where the correction is interpolated. The numerical error is about ±0.25 eV, mostly from the basis. That error's share from the basis isn't measured for this crystal, but is taken as 40% of the correction, and at least 0.25 eV.", "The compact d levels of Cu and V converge very slowly with the basis in GW, so where they form a band edge, the gap rests on the DFT code's correction for that basis, and may be off by a few tenths of an eV. But its accuracy isn't established for V, where the error may be larger. Spin–orbit coupling changes r²SCAN's gap by under 0.02 eV."], "on_the_method": {"caveats": ["The compact d levels of Cu and V converge very slowly with the basis in GW, so where they form a band edge, the gap rests on the DFT code's correction for that basis, and may be off by a few tenths of an eV. But its accuracy isn't established for V, where the error may be larger.", "An edge lies between the mesh's points, where the correction is interpolated. The numerical error is about ±0.25 eV, mostly from the basis. That error's share from the basis isn't measured for this crystal, but is taken as 40% of the correction, and at least 0.25 eV."], "uncertainty_of_the_calculation": {"band gap": "0.25 eV"}}}, "run_times": {"this_calculation": ["G₀W₀@PBE quasiparticle energies with their ground state (16 atoms, 6 k-points, 918 bands, 100 eV screening cutoff): 8.2 min on 4 vCPUs (Intel Xeon).", "G₀W₀@PBE quasiparticle energies with their ground state (16 atoms, 15 k-points, 918 bands, 100 eV screening cutoff): 13 min on 16 vCPUs (Intel Xeon).", "G₀W₀@PBE quasiparticle energies without the basis correction, with their ground state (16 atoms, 15 k-points, 918 bands, 100 eV screening cutoff): 90 s on 4 vCPUs (Intel Xeon).", "G₀W₀@PBE quasiparticle energies with the basis correction, with their ground state (16 atoms, 15 k-points, 556 bands, 101 eV screening cutoff): 2.1 min on 4 vCPUs (Intel Xeon).", "r²SCAN single point with band energies, 2 runs (16 atoms, 36 k-points): 16 s (bands at 1 k-point) and 17 s (bands at 5 k-points) on 4 vCPUs (Intel Xeon).", "r²SCAN+SOC single point with band energies (16 atoms, 36 k-points, with a search for the band edges over many further k-points): 44 s on 16 vCPUs (Intel Xeon).", "Together these used 4.4 vCPU-hours."]}}